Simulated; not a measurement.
{"material": "amorphous SiO₂/largely crystalline HfO₂ with an oxide layer of 75% Gd and 25% B", "family": "dipole layers between amorphous silica and largely crystalline hafnia", "design": {"dopant": "B", "codopant": "Gd", "share": 75}, "added_cations_1e14_per_cm2": {"B": 1.81, "Gd": 5.44}, "method": "Learned potentials made this structure. NEP89 quenched the two films, and PET-MAD relaxed them, and then, with every mass set to 25 u, melted the middle of the stack at 5000 K, held it at 3200 K for 4.5 ps, cooled it to 1400 K in 9 ps and then to 100 K, and relaxed it. r²SCAN in VASP at 420 eV (PAW, Γ point, dipole correction) then relaxed it for up to 12 steps, towards 0.12 eV/Å. Atoms tagged 0 stayed where the potentials put them, and those tagged 2 moved as one body. A threshold shift is the vacuum step of a blank, which is the same stack with a layer of HfO₂, less this stack's. The learned potential is poor for open 4f shells, so it melted Y in place of Gd, and only the DFT relaxation tells the two apart. There Gd is trivalent, with its 4f electrons held in the core, so their levels are left out of the gap. Our DFT code has no PAW file of Eu, Gd or Yb with 4f in the core, so VASP calculated these cells. The undoped ones are our DFT code's.", "check_against_measurements": "This method missed its check: for six elements, differences between mean shifts were 0.32 V off, where 0.25 was allowed and predicting no change gives 0.44. That supports a large change's direction, and not its size. The other quantities are unchecked. No measured shift was compared for B. Measured with Gd alone, in other stacks: about −0.35 V from a cap of unknown dose, though +0.11 V without the gate's silicon overlayer (Caraveo-Frescas et al., Applied Physics Letters, 2012).", "limits": "There is no silicon channel, gate metal or fixed charge, and the layer was put at the interface by hand. The potentials have no explicit long-range electrostatics. PET-MAD's energies favour large dipoles more than r²SCAN's do, so it probably exaggerates differences between layers. The slab's free faces can set its gap. The melt's height is fixed by an assumed volume for each oxide, which the added thickness mostly repeats.", "note": "This is one small glass. Its step scatters from glass to glass by 0.6 to 1.2 V, depending on the layer, so only the mean of many is a prediction. A state's shares are of its weight inside VASP's PAW spheres, and another division would give other shares.", "zero_of_the_shifts": "The blank only adds HfO₂ to HfO₂, which should shift nothing, yet its vacuum step lies 0.26 ± 0.05 V from that of the stack with no layer, for an unknown cause. So the zero of these shifts is unsure by about that much, and those from the blank were mostly more negative than the measured ones.", "threshold_shift_of_all_cells_V": {"mean": -0.361, "standard_error": 0.087, "cells": 128, "mean_from_the_stack_with_no_layer": -0.096}, "r2SCAN": {"vacuum_step_hafnia_less_silica_eV": -0.166, "slab_gap_eV": 3.967, "highest_filled_state_shares": {"O": 0.88, "Si": 0.0, "Hf": 0.06, "Gd": 0.06, "B": 0.0}, "lowest_empty_state_shares": {"O": 0.37, "Si": 0.18, "Hf": 0.03, "Gd": 0.41, "B": 0.01}, "threshold_shift_V": -1.359, "largest_force_left_eV_per_angstrom": 0.201, "dopants": {"B": {"effective_coordination_number": 2.46, "oxygen_bond_angstrom": 1.32, "share_of_its_oxygens_on_Si": 0.0, "share_of_its_oxygens_on_Hf": 0.2}, "Gd": {"effective_coordination_number": 4.73, "oxygen_bond_angstrom": 2.242, "share_of_its_oxygens_on_Si": 0.38, "share_of_its_oxygens_on_Hf": 0.46}}, "Si_O_Si_bridges": 43, "oxygens_on_one_Si": 10, "O_O_bonds": 0}, "structure_from_the_learned_potentials": {"cell_angstrom": [10.5, 10.5, 29.0], "elements": "O Si Si O O O Si O O O O Si O Si Si O Si Si O O O Si Si O O O O O O O O O Si O O O Si Si O O O Si O O O O Si O Si O Si O O O O Si O O Si Si O O Si Si O O Si O Si O O O Hf O O Hf O O Hf O O O Hf Hf Hf O O Hf O O Hf O O Hf O O O Hf O O O O O O Hf Hf O O O O O O O O O O O Hf Hf O O O O O O Hf Hf O O Hf O O Hf Hf Hf O O O O Hf O Hf Hf Hf Gd O O Gd O O O Gd O Gd O O Gd O O O B Gd O B", "tags": "11011110011110101111101110110111100101000000001100000110011111001001000012212211222112212211122211111112211121121222122111212212221122222111122111111111111111111111", "positions_angstrom": [[1.393, 2.594, 9.726], [1.685, 8.021, 9.288], [0.545, 3.571, 8.739], [0.739, 3.648, 12.118], [10.486, 4.739, 9.733], [8.423, 3.68, 12.012], [4.788, 2.092, 11.5], [4.433, 6.752, 5.152], [5.133, 9.379, 5.648], [8.453, 0.94, 12.723], [4.838, 5.472, 9.424], [10.033, 6.155, 10.351], [8.624, 6.984, 15.246], [8.955, 9.348, 6.789], [3.658, 9.054, 11.204], [5.259, 4.156, 5.208], [10.078, 7.695, 15.658], [6.94, 0.417, 13.246], [0.341, 8.554, 14.55], [5.061, 1.681, 9.956], [6.721, 5.737, 12.058], [8.358, 6.497, 8.043], [9.568, 0.778, 11.561], [5.515, 3.568, 11.834], [3.148, 2.369, 11.732], [4.256, 7.725, 7.59], [8.656, 6.565, 9.618], [9.789, 5.899, 11.937], [6.817, 6.023, 7.966], [3.218, 9.896, 12.478], [6.971, 9.322, 13.101], [3.974, 7.521, 11.597], [5.626, 0.233, 9.403], [9.848, 2.943, 7.765], [9.446, 10.3, 8.003], [2.412, 9.142, 10.138], [4.066, 5.213, 5.586], [1.514, 2.419, 11.363], [5.896, 3.523, 7.619], [5.955, 1.586, 5.693], [10.474, 4.151, 5.476], [6.244, 3.152, 6.073], [1.408, 8.662, 7.826], [2.59, 8.597, 5.585], [10.284, 9.016, 5.863], [8.441, 7.936, 7.363], [7.028, 4.264, 11.456], [7.218, 10.492, 9.518], [6.064, 0.06, 6.307], [7.864, 3.404, 5.886], [1.165, 8.214, 6.293], [2.559, 4.74, 5.139], [1.379, 4.453, 7.642], [9.432, 9.827, 10.765], [0.648, 1.111, 11.881], [1.242, 4.994, 6.09], [0.971, 6.608, 6.122], [2.531, 6.626, 9.173], [9.821, 4.37, 12.597], [8.808, 0.147, 9.454], [4.91, 9.61, 10.295], [7.07, 4.145, 9.85], [9.262, 3.897, 6.55], [3.867, 6.323, 8.379], [9.188, 1.599, 10.155], [5.434, 0.229, 7.807], [4.122, 8.143, 5.992], [0.432, 7.455, 10.118], [6.134, 4.733, 8.68], [9.126, 5.378, 7.192], [7.634, 10.082, 6.15], [3.843, 5.244, 7.185], [3.858, 2.439, 18.51], [5.657, 7.75, 22.045], [5.656, 10.473, 21.851], [0.466, 2.377, 18.633], [9.157, 7.749, 22.043], [7.409, 5.263, 23.806], [0.534, 7.511, 18.351], [7.5, 3.312, 16.477], [9.159, 10.473, 21.852], [0.406, 2.823, 23.856], [9.157, 3.97, 23.433], [9.202, 5.01, 19.771], [7.508, 2.543, 18.277], [3.906, 5.264, 23.806], [9.155, 2.499, 22.043], [3.994, 7.566, 18.398], [3.906, 8.072, 23.858], [7.406, 2.822, 23.861], [9.116, 10.394, 19.766], [0.465, 3.809, 20.088], [0.232, 9.111, 19.627], [9.158, 9.22, 23.435], [0.407, 8.072, 23.857], [0.408, 0.014, 23.808], [5.626, 0.953, 17.909], [2.192, 4.964, 19.821], [5.617, 6.18, 18.221], [3.939, 9.078, 19.895], [7.44, 6.355, 20.192], [7.336, 1.121, 20.126], [0.42, 1.11, 20.233], [0.406, 5.264, 23.806], [2.158, 3.97, 23.432], [5.034, 1.033, 15.959], [3.894, 6.398, 20.17], [0.996, 1.313, 14.614], [7.407, 0.012, 23.808], [3.98, 1.082, 20.096], [9.394, 3.65, 18.174], [9.159, 5.223, 21.848], [3.857, 3.845, 20.046], [2.158, 10.472, 21.851], [5.658, 5.224, 21.85], [5.658, 2.499, 22.046], [7.531, 3.857, 19.862], [5.658, 3.97, 23.433], [7.406, 6.635, 22.332], [7.566, 9.152, 19.59], [5.628, 3.402, 18.424], [0.438, 6.403, 20.15], [2.158, 2.498, 22.043], [9.24, 1.15, 18.208], [3.907, 2.823, 23.859], [3.907, 1.383, 22.334], [5.7, 4.927, 19.762], [7.408, 8.071, 23.86], [2.156, 5.223, 21.85], [2.157, 9.219, 23.434], [2.154, 3.649, 18.165], [2.214, 8.691, 18.112], [0.406, 6.634, 22.332], [5.658, 9.22, 23.435], [0.406, 1.384, 22.333], [2.156, 7.75, 22.041], [3.907, 0.014, 23.809], [2.1, 1.086, 18.256], [9.196, 6.201, 18.136], [2.165, 10.133, 19.643], [6.612, 0.93, 14.733], [7.406, 1.384, 22.334], [3.906, 6.635, 22.332], [5.677, 10.193, 19.588], [4.48, 5.718, 12.402], [9.76, 8.508, 17.055], [3.874, 6.771, 16.25], [9.07, 4.697, 16.189], [5.672, 1.077, 12.381], [0.592, 3.252, 16.155], [5.56, 8.798, 18.007], [2.326, 5.039, 16.313], [3.932, 2.6, 16.387], [2.054, 9.901, 14.237], [0.537, 6.427, 16.201], [2.214, 6.186, 18.201], [7.364, 7.338, 13.502], [3.717, 10.258, 15.472], [3.455, 5.452, 14.359], [9.718, 4.453, 14.154], [4.297, 6.386, 15.024], [7.372, 7.503, 18.23], [5.412, 6.74, 14.286], [0.782, 2.287, 15.349]]}, "structure_after_r2SCAN": {"cell_angstrom": [10.5, 10.5, 29.0], "elements": "O Si Si O O O Si O O O O Si O Si Si O Si Si O O O Si Si O O O O O O O O O Si O O O Si Si O O O Si O O O O Si O Si O Si O O O O Si O O Si Si O O Si Si O O Si O Si O O O Hf O O Hf O O Hf O O O Hf Hf Hf O O Hf O O Hf O O Hf O O O Hf O O O O O O Hf Hf O O O O O O O O O O O Hf Hf O O O O O O Hf Hf O O Hf O O Hf Hf Hf O O O O Hf O Hf Hf Hf Gd O O Gd O O O Gd O Gd O O Gd O O O B Gd O B", "tags": "11011110011110101111101110110111100101000000001100000110011111001001000012212211222112212211122211111112211121121222122111212212221122222111122111111111111111111111", "positions_angstrom": [[1.479, 2.642, 9.702], [1.706, 8.045, 9.298], [0.545, 3.571, 8.739], [0.884, 3.706, 12.082], [10.485, 4.739, 9.73], [8.571, 3.707, 11.969], [4.932, 2.112, 11.532], [4.433, 6.752, 5.152], [5.133, 9.379, 5.648], [8.646, 1.012, 12.7], [4.844, 5.474, 9.419], [10.06, 6.165, 10.344], [9.04, 7.143, 15.28], [8.955, 9.348, 6.789], [3.728, 9.101, 11.183], [5.259, 4.156, 5.208], [10.527, 7.806, 15.678], [7.154, 0.492, 13.26], [0.778, 8.647, 14.542], [5.154, 1.687, 9.981], [6.91, 5.78, 12.023], [8.358, 6.497, 8.043], [9.728, 0.815, 11.528], [5.666, 3.592, 11.845], [3.286, 2.428, 11.724], [4.256, 7.725, 7.59], [8.674, 6.566, 9.617], [9.882, 5.932, 11.95], [6.817, 6.023, 7.966], [3.421, 10.052, 12.422], [7.213, 9.393, 13.142], [4.0, 7.576, 11.614], [5.686, 0.248, 9.398], [9.848, 2.943, 7.765], [9.446, 10.3, 8.003], [2.442, 9.157, 10.157], [4.066, 5.213, 5.586], [1.659, 2.469, 11.339], [5.896, 3.523, 7.619], [5.955, 1.586, 5.693], [10.474, 4.151, 5.476], [6.244, 3.152, 6.073], [1.408, 8.662, 7.826], [2.59, 8.597, 5.585], [10.284, 9.016, 5.863], [8.441, 7.936, 7.363], [7.163, 4.291, 11.437], [7.277, 10.527, 9.515], [6.064, 0.06, 6.307], [7.864, 3.404, 5.886], [1.165, 8.214, 6.293], [2.559, 4.74, 5.139], [1.379, 4.453, 7.642], [9.528, 9.855, 10.754], [0.793, 1.163, 11.844], [1.242, 4.994, 6.09], [0.971, 6.608, 6.122], [2.537, 6.641, 9.17], [9.96, 4.383, 12.595], [8.865, 0.168, 9.462], [4.97, 9.587, 10.227], [7.116, 4.155, 9.824], [9.262, 3.897, 6.55], [3.867, 6.323, 8.379], [9.306, 1.62, 10.118], [5.434, 0.229, 7.807], [4.122, 8.143, 5.992], [0.436, 7.474, 10.092], [6.134, 4.733, 8.68], [9.126, 5.378, 7.192], [7.634, 10.082, 6.15], [3.843, 5.244, 7.185], [4.319, 2.697, 18.635], [6.131, 8.006, 22.124], [6.13, 10.729, 21.93], [0.912, 2.625, 18.74], [9.63, 8.006, 22.122], [7.882, 5.52, 23.885], [0.991, 7.761, 18.446], [7.916, 3.388, 16.591], [9.633, 10.729, 21.93], [0.88, 3.079, 23.935], [9.631, 4.227, 23.512], [9.658, 5.262, 19.865], [7.956, 2.759, 18.442], [4.38, 5.52, 23.885], [9.629, 2.755, 22.122], [4.448, 7.824, 18.498], [4.38, 8.328, 23.937], [7.88, 3.078, 23.94], [9.58, 10.642, 19.869], [0.917, 4.069, 20.174], [0.673, 9.363, 19.672], [9.632, 9.476, 23.514], [0.881, 8.328, 23.936], [0.882, 0.271, 23.887], [6.078, 1.191, 18.025], [2.635, 5.225, 19.914], [6.066, 6.436, 18.304], [4.393, 9.337, 19.987], [7.905, 6.618, 20.266], [7.81, 1.383, 20.22], [0.879, 1.355, 20.325], [0.88, 5.521, 23.885], [2.631, 4.226, 23.511], [5.485, 1.288, 16.085], [4.35, 6.66, 20.251], [1.449, 1.499, 14.628], [7.88, 0.269, 23.887], [4.453, 1.338, 20.194], [9.82, 3.874, 18.293], [9.632, 5.48, 21.927], [4.307, 4.117, 20.128], [2.632, 10.729, 21.93], [6.131, 5.48, 21.929], [6.131, 2.755, 22.124], [7.981, 4.132, 19.968], [6.131, 4.227, 23.512], [7.88, 6.891, 22.411], [8.02, 9.432, 19.651], [6.09, 3.646, 18.554], [0.91, 6.665, 20.241], [2.631, 2.754, 22.122], [9.71, 1.383, 18.315], [4.381, 3.079, 23.938], [4.38, 1.64, 22.413], [6.156, 5.192, 19.854], [7.881, 8.328, 23.939], [2.63, 5.48, 21.928], [2.631, 9.476, 23.512], [2.593, 3.875, 18.288], [2.675, 8.94, 18.217], [0.88, 6.89, 22.411], [6.132, 9.476, 23.514], [0.879, 1.64, 22.412], [2.63, 8.006, 22.12], [4.381, 0.27, 23.888], [2.559, 1.333, 18.376], [9.708, 6.437, 18.23], [2.622, 10.382, 19.74], [6.923, 1.091, 14.729], [7.88, 1.64, 22.413], [4.38, 6.891, 22.411], [6.128, 10.436, 19.693], [4.689, 5.82, 12.451], [10.273, 8.673, 17.055], [4.311, 7.01, 16.307], [9.451, 4.846, 16.257], [5.862, 1.113, 12.393], [0.976, 3.355, 16.254], [5.99, 9.058, 18.109], [2.772, 5.211, 16.424], [4.369, 2.843, 16.503], [2.503, 10.027, 14.351], [0.949, 6.509, 16.179], [2.649, 6.443, 18.28], [7.765, 7.4, 13.478], [4.192, 10.497, 15.578], [3.807, 5.651, 14.451], [9.901, 4.444, 14.154], [4.692, 6.588, 15.082], [7.858, 7.768, 18.276], [5.781, 6.889, 14.286], [1.166, 2.418, 15.414]]}, "run_times": ["melt and quench of 2 cells with the learned potential PET-MAD, 64 runs (164 atoms): 2,567 to 9,556 s each on 4 vCPUs (AMD EPYC, Intel Xeon).", "r²SCAN relaxation in VASP, 128 runs (164 atoms): 756 to 5,720 s each on 16 vCPUs (AMD EPYC, Intel Xeon).", "HSE06 single point in VASP, 4 runs (164 atoms): 1,456 to 2,248 s each on 16 vCPUs (AMD EPYC, Intel Xeon)."]}